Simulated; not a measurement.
{"material": "amorphous Zn₆₉In₂₄W₇ oxide", "nominal_atomic_percent": {"In": 10.62, "O": 55.75, "W": 3.1, "Zn": 30.53}, "how_its_cells_were_made": "The learned potential PET-MAD-S 1.6 cooled 6 melts of about 97 atoms (starting temperature 2800 to 3300 K) at 61 to 210 K/ps, with its pressure corrected to DFT's, to 45% of their starting temperature, and then to 300 K in a few ps. VASP, in r²SCAN+rVV10 without spin, then relaxed each glass's atoms and volume at 0 K. Springs kept the hot anions from pairing. So fast a quench leaves more disorder than a real glass has, and the composition may really crystallise or unmix.", "cell": "Number 1 of 6. One cell's values scatter about the glass's.", "atoms_in_the_cell": {"In": 10, "O": 54, "W": 3, "Zn": 30}, "structure": {"method": "A learned potential's quench, last relaxed in r²SCAN+rVV10 by our DFT code.", "cubic_cell_side_angstrom": 10.604, "positions_angstrom": {"In": [[5.14, 9.37, 1.33], [7.13, 8.47, 3.79], [8.47, 5.95, 5.13], [2.46, 5.67, 8.86], [4.35, 10.15, 5.21], [9.2, 1.3, 7.36], [0.22, 3.01, 9.45], [3.37, 6.15, 1.33], [7.43, 8.79, 7.32], [9.54, 6.32, 8.19]], "O": [[5.49, 8.67, 10.0], [3.46, 6.44, 7.05], [1.01, 8.99, 7.23], [9.96, 7.07, 1.15], [4.5, 3.07, 0.31], [3.35, 3.83, 7.96], [3.44, 8.17, 1.89], [2.61, 9.44, 9.32], [3.03, 8.51, 5.01], [1.69, 4.19, 10.31], [0.87, 5.91, 7.44], [8.65, 7.98, 9.3], [4.95, 5.38, 2.4], [9.07, 7.58, 6.55], [7.66, 0.13, 8.25], [4.76, 1.51, 5.96], [7.91, 9.59, 5.32], [2.18, 0.74, 6.96], [7.44, 4.55, 3.96], [2.78, 0.72, 4.16], [0.14, 8.69, 3.84], [7.44, 3.69, 1.26], [6.58, 6.76, 7.87], [4.8, 1.0, 8.64], [9.63, 4.88, 9.73], [6.61, 3.44, 8.62], [2.07, 2.75, 2.24], [10.16, 0.35, 5.73], [6.65, 0.51, 0.76], [5.44, 4.43, 5.84], [5.6, 9.94, 3.46], [0.36, 2.74, 4.49], [10.29, 3.94, 2.09], [1.59, 5.67, 2.53], [1.74, 1.41, 9.54], [8.69, 4.85, 6.87], [5.3, 9.19, 6.91], [3.83, 0.36, 0.95], [8.73, 0.91, 2.83], [5.58, 2.37, 3.33], [9.13, 2.12, 10.31], [10.29, 0.02, 8.77], [9.17, 9.61, 0.69], [1.29, 9.95, 1.82], [6.32, 7.03, 5.04], [0.08, 5.28, 4.58], [4.31, 5.74, 10.0], [0.03, 2.77, 7.43], [1.8, 6.87, 10.52], [8.56, 6.9, 3.29], [7.65, 1.94, 6.05], [7.4, 6.32, 0.35], [7.09, 8.46, 1.7], [2.74, 3.98, 4.52]], "W": [[8.49, 7.86, 0.52], [1.42, 10.44, 8.37], [1.11, 3.92, 3.33]], "Zn": [[8.22, 0.36, 10.2], [2.68, 2.55, 0.26], [5.55, 3.62, 1.82], [10.6, 6.84, 3.25], [4.6, 9.67, 8.69], [10.07, 10.04, 2.4], [4.88, 4.0, 9.27], [8.5, 0.76, 4.71], [6.63, 0.91, 2.63], [2.06, 8.74, 0.49], [2.04, 7.58, 6.43], [3.52, 4.66, 6.17], [6.26, 1.48, 7.43], [2.13, 8.83, 3.36], [3.56, 2.0, 7.52], [1.21, 1.09, 5.21], [0.07, 4.33, 6.32], [8.95, 2.52, 1.72], [5.88, 6.82, 9.7], [7.74, 5.37, 2.18], [6.61, 3.06, 4.89], [10.1, 9.0, 5.68], [7.93, 3.83, 9.99], [2.55, 0.76, 2.24], [6.75, 4.83, 7.27], [5.18, 1.32, 10.49], [5.11, 7.23, 6.56], [3.91, 2.4, 4.35], [0.4, 5.46, 0.58], [5.56, 5.48, 4.16]]}}, "density": {"method": "The volume that VASP's r²SCAN+rVV10 gave after the learned potential's quench.", "known_error": "It was 4% from the measured density (root mean square) in 45 oxide glasses and dense films.", "g_per_cm3": 6.3}, "thermal_conductivity": {"method": "Calculated by the harmonic theory of Allen and Feldman, in r²SCAN+rVV10 without spin, by our plane-wave PAW DFT code. That relaxed the cell's atoms again at its volume, to 0.003 eV/Å, and found its force constants by perturbation theory, at 500 eV and Γ. They were interpolated to 4×4×4 wavevectors, with the long-ranged forces of the Born charges. A mode's diffusivity sums its couplings to the others by the heat flux, and we gave that sum's delta function a Gaussian's standard deviation of 0.96 meV, which is four spacings of the lower half of the modes. The modes have Bose–Einstein statistics, and the structure is frozen at every temperature. Anharmonicity, the long free paths of sound waves, any electrons' heat and a film's interfaces are left out.", "known_error": "It usually reads low, and it failed its check on films. For about 55 bulk oxide glasses at room temperature, it gave a median 0.8 of the measured value, and 0.65 to 1.1 for eight in ten. About a quarter of those were measured as diffusivities, which we multiplied by our own heat capacities. For 19 oxide and nitride films the median was 0.8 too, but that range was 0.5 to 1.6, and it predicted the changes between one laboratory's films no better than assuming none. In–Zn and In–Ga–Zn oxides read 0.45 to 0.75, and no oxide of Hf or Zr could be checked. Other temperatures are nearly unchecked, and the cold values can be much lower still, as Si₃N₄'s was at 100 K.", "at_300_k_w_per_m_k": 0.756, "along_x_y_and_z_at_300_k_w_per_m_k": [0.692, 0.743, 0.832], "by_temperature_w_per_m_k": {"100 K": 0.448, "150 K": 0.575, "200 K": 0.66, "250 K": 0.717, "300 K": 0.756, "400 K": 0.802, "500 K": 0.827, "600 K": 0.841}}, "dielectric_response": {"method": "Perturbation theory in r²SCAN+rVV10 by our DFT code, on a shifted 2×2×2 mesh, with the ions' part from the harmonic modes at Γ. One soft mode can dominate that part in a cell.", "known_error": "These weren't themselves checked against measurements. In 356 oxide cells both constants were a median 2% above those of a method in VASP, whose static constant erred by about 25% against measured oxides. That one was 1.6 to 1.8 times too high for five of nine films with much La or Zr, and only 0.4 to 0.6 of the four highest measured constants, those of Nb₂O₅, SrTa₂O₆, LaLuO₃ and a bismuth borate.", "electronic_dielectric_constant": 4.49, "static_dielectric_constant": 17.1, "mean_born_charges_e": {"In": 3.25, "O": -2.16, "W": 6.29, "Zn": 2.17}}, "notes_on_the_results": {"remarks": ["1 of the 6 melts showed Bragg peaks at first, and ended amorphous only when cooled again, faster."]}, "run_times": ["r²SCAN+rVV10 relaxation, perturbation theory with a field and Allen–Feldman sums in our DFT code (97 atoms): 623 s on 16 vCPUs (AMD EPYC)."]}